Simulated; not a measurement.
{"formula": "TaMo2Fe9", "space_group": "R-3m", "property": "electric field gradients and quadrupole couplings", "method": {"name": "r²SCAN", "program": "dft", "known_error": "In our tests on 74 crystals, none a known magnet or with a U, 83 quadrupole couplings lay typically 10% from the measured ones, but small ones can be far off, and in four salts with nearly degenerate d orbitals Fe's Mössbauer splittings were mostly 1.6 to 3 times too large."}, "notes": ["The gradients are for atoms at rest. Vzz is the tensor's principal value of largest size. A coupling is the size of eQVzz/h, for the isotope's tabulated quadrupole moment Q (Stone, IAEA, INDC(NDS)-0833, 2021). A site's number counts its element's sites in the structure's order.", "Spin–orbit coupling is left out, which can move the gradients at and beside Ta. In our tests it moved some heavy elements' by next to nothing, and Bi's in Bi₂Se₃ by over half.", "At Ta, Fe1, Fe2 and Fe3, a coarser mesh of k-points may change the gradient by up to a quarter, or by 0.04 × 10²¹ V/m² where it is small.", "The gradients are those of the magnetic state, whose order, uneven filling of the orbitals or slight distortion can give a site a gradient or an asymmetry that the structure's symmetry forbids. Where it makes a site's atoms differ, the largest is given. An NQR line leaves out the hyperfine field of that order, which would split it.", "The remaining notes are on the crystal's structure and ground state.", "r²SCAN puts the magnetic metals Cr, Fe and Co too low in energy beside many of their compounds, so one that has been made can seem unstable, most of all where that element is among its competing phases.", "r²SCAN can give a metal moments that are too large, or that the real one lacks, and can choose the wrong order."], "caution": "Some of these results are doubtful; see the notes after them.", "structure": {"cell": {"a": 4.784, "c": 23.559}, "sites": [["Ta", "3a", 0, 0, 0], ["Mo", "6c", 0, 0, 0.1471], ["Fe", "3b", 0, 0, 0.5], ["Fe", "6c", 0, 0, 0.3328], ["Fe", "18h", 0.1655, 0.8345, 0.2485]], "relaxed_in": "r²SCAN", "starting_structure": "a calculated one from the Alexandria database"}, "values": {"sites": {"Ta": {"Vzz_1e21_V_per_m2": 22.0, "asymmetry": 0.0, "isotope": "181Ta", "quadrupole_coupling_size_MHz": 1686, "highest_NQR_line_MHz": 361}, "Mo": {"Vzz_1e21_V_per_m2": 3.71, "asymmetry": 0.0, "Vzz_axis": "along c", "isotope": "95Mo", "quadrupole_coupling_size_MHz": 1.97, "highest_NQR_line_MHz": 0.592}, "Fe1": {"Vzz_1e21_V_per_m2": -5.36, "asymmetry": 0.0}, "Fe2": {"Vzz_1e21_V_per_m2": -5.84, "asymmetry": 0.0}, "Fe3": {"Vzz_1e21_V_per_m2": -4.94, "asymmetry": 0.95}}}, "ground_state": {"method": "r²SCAN", "program": "dft", "energy_above_hull_meV_per_atom": 212, "magnetic_order": "ferrimagnetic"}, "notes_on_the_results": {"notes": ["By Löwdin's projections, Mo's d orbitals hold 5.41 electrons, and dxy + dx²−y² − (dxz + dyz)/2 − dz² is +0.01, with z along the axis of Vzz. These counts move charge from anions to cations, so they compare only between sites with like neighbours, and to about 0.03 electron. A positive imbalance makes Vzz more positive, but uneven p orbitals, which aren't counted, often outweigh it.", "Where the asymmetry is near 1, Vzz's sign and axis say little."]}, "run_times": {"this_property": ["r²SCAN single point with electric field gradients, 2 runs (12 atoms, spin-polarised): 74 s (1,323 k-points) and 74 s (784 k-points) on 16 vCPUs (Intel Xeon).", "r²SCAN single point (12 atoms, 784 k-points, spin-polarised): 67 s on 16 vCPUs (Intel Xeon).", "Together these used 57 vCPU-minutes."]}}